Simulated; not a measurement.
{"material": "amorphous SiO₂/largely crystalline HfO₂ with an oxide layer of 75% Ti and 25% Nb", "family": "dipole layers between amorphous silica and largely crystalline hafnia", "design": {"dopant": "Ti", "codopant": "Nb", "share": 25}, "added_cations_1e14_per_cm2": {"Nb": 1.81, "Ti": 5.44}, "method": "Learned potentials made this structure. NEP89 quenched the two films, and PET-MAD relaxed them, and then, with every mass set to 25 u, melted the middle of the stack at 5000 K, held it at 3200 K for 4.5 ps, cooled it to 1400 K in 9 ps and then to 100 K, and relaxed it. r²SCAN at 500 eV (PAW, Γ point, dipole correction) then relaxed it for up to 12 steps, towards 0.12 eV/Å. Atoms tagged 0 stayed where the potentials put them, and those tagged 2 moved as one body. The undoped stacks' and crystalline oxides' values were calculated beforehand in the DFT code, with the same PAW files. A threshold shift is the vacuum step of a blank, which is the same stack with a layer of HfO₂, less this stack's.", "check_against_measurements": "This method missed its check: for six elements, differences between mean shifts were 0.32 V off, where 0.25 was allowed and predicting no change gives 0.44. That supports a large change's direction, and not its size. The other quantities are unchecked. No measured shift was compared for Nb. Measured with Ti alone, in other stacks: about +0.25 V for 1 nm of its oxide (Maeng et al., Applied Physics Letters 96, 082905, 2010).", "limits": "There is no silicon channel, gate metal or fixed charge, and the layer was put at the interface by hand. The potentials have no explicit long-range electrostatics. PET-MAD's energies favour large dipoles more than r²SCAN's do, so it probably exaggerates differences between layers. The slab's free faces can set its gap. The melt's height is fixed by an assumed volume for each oxide, which the added thickness mostly repeats.", "note": "This is one small glass. Its step scatters from glass to glass by 0.6 to 1.2 V, depending on the layer, so only the mean of many is a prediction. A state's shares are as the DFT code divides it among the atoms, and another division would give other shares.", "zero_of_the_shifts": "The blank only adds HfO₂ to HfO₂, which should shift nothing, yet its vacuum step lies 0.26 ± 0.05 V from that of the stack with no layer, for an unknown cause. So the zero of these shifts is unsure by about that much, and those from the blank were mostly more negative than the measured ones. This layer's mean shift is negative from the blank and positive from the stack with no layer, so the calculation doesn't show which way it moves a threshold.", "threshold_shift_of_all_cells_V": {"mean": -0.107, "standard_error": 0.066, "cells": 125, "mean_from_the_stack_with_no_layer": 0.155}, "r2SCAN": {"vacuum_step_hafnia_less_silica_eV": -1.435, "slab_gap_eV": 3.548, "highest_filled_state_shares": {"Si": 0.0, "O": 0.95, "Hf": 0.04, "Ti": 0.0, "Nb": 0.0}, "lowest_empty_state_shares": {"Si": 0.0, "O": 0.24, "Hf": 0.05, "Ti": 0.48, "Nb": 0.24}, "threshold_shift_V": 0.062, "largest_force_left_eV_per_angstrom": 0.187, "dopants": {"Nb": {"effective_coordination_number": 5.09, "oxygen_bond_angstrom": 1.944, "share_of_its_oxygens_on_Si": 0.18, "share_of_its_oxygens_on_Hf": 0.64}, "Ti": {"effective_coordination_number": 4.15, "oxygen_bond_angstrom": 1.857, "share_of_its_oxygens_on_Si": 0.27, "share_of_its_oxygens_on_Hf": 0.55}}, "Si_O_Si_bridges": 44, "oxygens_on_one_Si": 8, "O_O_bonds": 0}, "structure_from_the_learned_potentials": {"cell_angstrom": [10.5, 10.5, 29.0], "elements": "Si Si Si O Si O Si O O O O Si Si Si Si O O Si O Si Si O O Si O Si O O Si O O Si O Si O Si Si O Si Si Si O O O O O O O O Si O O O O Si O O O O O O O O O O O O O O O O O O Hf Hf O O O O O O O O O Hf O O O O O O O O Hf O O O Hf O Hf O O Hf O Hf Hf Hf O O O Hf O O Hf Hf O O Hf O O Hf Hf O O O Hf Hf O O Hf Hf O Hf O O O O Hf Hf O O Hf O O O O Ti Ti Nb Ti O O Ti O O Ti O O Nb O O O O O O O O O Ti", "tags": "1011110001110111010111011010011010000100011100000101010010010000010101112111121121112221222121112212112211222222221122221121211112112121121212211111111111111111111111111", "positions_angstrom": [[3.019, 6.011, 11.334], [4.583, 10.281, 6.159], [5.899, 5.581, 11.032], [10.362, 0.21, 11.759], [10.134, 9.14, 11.949], [8.496, 4.003, 10.096], [7.96, 3.932, 8.545], [3.571, 0.845, 5.402], [2.392, 4.998, 7.664], [3.663, 3.092, 14.447], [5.908, 6.637, 9.787], [8.641, 5.25, 11.125], [2.43, 1.911, 5.918], [4.384, 0.3, 11.375], [5.184, 2.711, 10.507], [3.356, 0.633, 10.075], [4.439, 0.126, 7.762], [0.724, 3.963, 12.075], [9.932, 1.533, 7.418], [4.542, 2.416, 13.235], [9.644, 1.525, 11.211], [4.539, 5.77, 11.865], [4.771, 2.489, 8.94], [1.798, 7.706, 13.565], [6.007, 4.067, 10.448], [3.667, 1.329, 8.564], [3.124, 6.372, 9.763], [2.744, 3.464, 5.49], [8.448, 7.494, 6.716], [8.693, 8.633, 12.5], [3.966, 0.902, 12.896], [3.612, 7.319, 6.446], [2.006, 4.741, 11.508], [7.721, 10.218, 5.978], [0.664, 5.128, 5.798], [2.115, 6.365, 8.495], [6.062, 6.389, 8.185], [6.102, 2.578, 13.691], [2.249, 4.91, 6.039], [8.604, 1.15, 8.271], [9.87, 1.815, 5.814], [0.323, 2.675, 11.193], [10.438, 8.518, 10.464], [8.814, 6.551, 10.205], [9.361, 3.34, 5.477], [0.924, 1.578, 5.349], [7.606, 2.42, 8.086], [9.434, 7.773, 7.994], [8.337, 8.736, 5.676], [9.962, 7.362, 9.449], [4.711, 6.505, 7.325], [5.709, 1.217, 10.953], [7.852, 10.403, 7.591], [8.414, 2.048, 12.119], [9.651, 4.77, 6.22], [9.295, 4.494, 7.793], [0.666, 6.345, 9.156], [6.132, 10.405, 5.633], [3.072, 6.178, 5.39], [0.897, 3.654, 13.681], [4.128, 8.732, 5.86], [7.008, 7.414, 7.41], [8.808, 6.131, 5.886], [6.715, 4.896, 8.175], [2.352, 7.602, 7.456], [0.658, 8.768, 13.149], [8.712, 0.802, 5.234], [2.463, 7.247, 12.17], [2.51, 1.845, 7.546], [9.052, 1.034, 9.788], [7.269, 5.619, 11.932], [6.618, 10.164, 17.757], [8.505, 1.651, 23.692], [2.864, 6.784, 19.608], [8.003, 10.478, 19.519], [0.314, 4.702, 16.226], [1.515, 6.927, 18.03], [8.475, 3.402, 21.738], [8.79, 3.711, 14.451], [9.57, 1.563, 20.139], [0.82, 8.637, 23.765], [6.712, 7.019, 18.015], [4.425, 5.246, 20.057], [9.595, 5.288, 20.075], [4.629, 5.139, 22.222], [8.508, 8.643, 23.701], [8.472, 10.39, 21.746], [9.671, 3.442, 18.291], [5.749, 3.392, 21.925], [3.259, 1.644, 23.704], [8.478, 6.901, 21.736], [7.136, 1.768, 19.479], [0.505, 6.895, 21.936], [3.362, 3.341, 19.641], [1.904, 4.916, 19.441], [9.503, 6.933, 18.051], [3.26, 8.634, 23.692], [7.219, 6.892, 23.318], [4.239, 1.527, 20.132], [9.885, 5.147, 22.223], [2.514, 0.756, 15.371], [5.554, 4.898, 16.383], [7.213, 3.397, 23.318], [3.226, 6.873, 21.744], [0.408, 8.587, 18.433], [2.949, 10.384, 19.671], [9.885, 8.642, 22.235], [3.219, 10.396, 21.747], [3.22, 3.383, 21.738], [3.258, 5.13, 23.698], [9.885, 1.645, 22.23], [0.818, 1.645, 23.76], [0.815, 5.145, 23.756], [7.216, 10.394, 23.326], [5.442, 8.649, 18.333], [6.337, 10.376, 14.084], [0.497, 3.395, 21.939], [1.97, 10.39, 23.335], [6.069, 8.64, 23.75], [0.498, 10.392, 21.952], [8.255, 3.347, 19.706], [8.204, 6.982, 19.579], [6.064, 5.143, 23.747], [1.878, 2.111, 19.348], [8.505, 5.151, 23.689], [0.24, 5.286, 18.225], [1.687, 2.627, 15.316], [6.991, 8.715, 19.8], [1.204, 10.419, 18.716], [1.968, 6.886, 23.329], [9.663, 10.476, 15.817], [4.37, 8.715, 20.067], [4.628, 1.644, 22.228], [8.38, 9.004, 15.414], [6.066, 1.65, 23.751], [9.336, 10.442, 17.951], [9.549, 8.628, 20.023], [4.636, 8.638, 22.225], [0.199, 1.629, 18.448], [5.744, 10.394, 21.941], [6.148, 7.716, 13.827], [1.969, 3.391, 23.327], [5.751, 6.889, 21.927], [5.194, 1.675, 16.287], [7.857, 1.226, 15.832], [4.819, 3.543, 18.238], [2.792, 9.665, 16.026], [5.06, 9.13, 13.769], [8.065, 2.143, 14.011], [6.241, 0.248, 15.985], [4.232, 6.858, 18.075], [7.094, 4.993, 19.351], [4.518, 3.317, 16.296], [9.914, 4.994, 12.122], [3.589, 9.74, 17.846], [10.213, 5.225, 14.608], [1.834, 8.492, 19.962], [4.189, 3.077, 11.77], [5.546, 5.418, 18.197], [2.953, 8.51, 14.422], [4.686, 9.302, 11.859], [2.738, 3.376, 16.806], [8.87, 6.418, 14.548], [1.116, 6.417, 14.261], [4.839, 9.364, 15.785], [9.654, 1.005, 14.15], [0.305, 1.709, 16.437], [0.899, 9.271, 16.392], [7.974, 7.918, 14.034]]}, "structure_after_r2SCAN": {"cell_angstrom": [10.5, 10.5, 29.0], "elements": "Si Si Si O Si O Si O O O O Si Si Si Si O O Si O Si Si O O Si O Si O O Si O O Si O Si O Si Si O Si Si Si O O O O O O O O Si O O O O Si O O O O O O O O O O O O O O O O O O Hf Hf O O O O O O O O O Hf O O O O O O O O Hf O O O Hf O Hf O O Hf O Hf Hf Hf O O O Hf O O Hf Hf O O Hf O O Hf Hf O O O Hf Hf O O Hf Hf O Hf O O O O Hf Hf O O Hf O O O O Ti Ti Nb Ti O O Ti O O Ti O O Nb O O O O O O O O O Ti", "tags": "1011110001110111010111011010011010000100011100000101010010010000010101112111121121112221222121112212112211222222221122221121211112112121121212211111111111111111111111111", "positions_angstrom": [[2.903, 5.998, 11.346], [4.583, 10.281, 6.159], [5.778, 5.59, 11.035], [10.2, 0.265, 11.845], [9.906, 9.191, 11.913], [8.424, 4.034, 10.103], [7.96, 3.932, 8.545], [3.571, 0.845, 5.402], [2.392, 4.998, 7.664], [3.262, 3.121, 14.29], [5.833, 6.629, 9.779], [8.514, 5.316, 11.088], [2.43, 1.911, 5.918], [4.156, 0.311, 11.375], [5.084, 2.715, 10.52], [3.238, 0.635, 10.016], [4.439, 0.126, 7.762], [0.54, 4.022, 12.065], [9.932, 1.533, 7.418], [4.196, 2.469, 13.126], [9.497, 1.565, 11.228], [4.425, 5.779, 11.886], [4.771, 2.489, 8.94], [1.514, 7.631, 13.504], [5.938, 4.058, 10.515], [3.667, 1.329, 8.564], [3.095, 6.331, 9.78], [2.744, 3.464, 5.49], [8.448, 7.494, 6.716], [8.404, 8.772, 12.362], [3.584, 0.983, 12.786], [3.612, 7.319, 6.446], [1.865, 4.753, 11.544], [7.721, 10.218, 5.978], [0.664, 5.128, 5.798], [2.115, 6.365, 8.495], [6.062, 6.389, 8.185], [5.76, 2.602, 13.592], [2.249, 4.91, 6.039], [8.604, 1.15, 8.271], [9.87, 1.815, 5.814], [0.166, 2.717, 11.199], [10.315, 8.592, 10.449], [8.744, 6.589, 10.155], [9.361, 3.34, 5.477], [0.924, 1.578, 5.349], [7.606, 2.42, 8.086], [9.434, 7.773, 7.994], [8.337, 8.736, 5.676], [9.933, 7.388, 9.45], [4.711, 6.505, 7.325], [5.522, 1.208, 11.032], [7.852, 10.403, 7.591], [8.196, 2.104, 12.036], [9.651, 4.77, 6.22], [9.295, 4.494, 7.793], [0.671, 6.4, 9.191], [6.132, 10.405, 5.633], [3.072, 6.178, 5.39], [0.559, 3.682, 13.663], [4.128, 8.732, 5.86], [7.008, 7.414, 7.41], [8.808, 6.131, 5.886], [6.715, 4.896, 8.175], [2.352, 7.602, 7.456], [0.371, 8.69, 13.11], [8.712, 0.802, 5.234], [2.298, 7.241, 12.15], [2.51, 1.845, 7.546], [9.007, 1.014, 9.794], [7.159, 5.7, 11.908], [6.059, 10.343, 17.671], [7.701, 1.841, 23.6], [2.183, 7.029, 19.5], [7.319, 10.638, 19.42], [-0.336, 5.01, 16.256], [0.802, 7.172, 17.982], [7.671, 3.592, 21.646], [8.421, 3.82, 14.351], [8.828, 1.753, 20.034], [0.016, 8.827, 23.674], [6.032, 7.181, 17.881], [3.706, 5.464, 19.959], [8.822, 5.45, 20.002], [3.825, 5.329, 22.13], [7.704, 8.833, 23.61], [7.668, 10.58, 21.654], [8.872, 3.642, 18.15], [4.945, 3.582, 21.834], [2.455, 1.834, 23.612], [7.674, 7.091, 21.645], [6.398, 1.917, 19.385], [-0.299, 7.086, 21.845], [2.614, 3.595, 19.554], [1.196, 5.217, 19.425], [8.813, 7.161, 18.029], [2.457, 8.824, 23.6], [6.415, 7.082, 23.226], [3.374, 1.729, 20.019], [9.081, 5.337, 22.132], [2.106, 0.637, 15.159], [4.93, 5.051, 16.272], [6.41, 3.587, 23.226], [2.422, 7.063, 21.652], [-0.286, 8.842, 18.431], [2.314, 10.486, 19.584], [9.081, 8.832, 22.143], [2.416, 10.586, 21.656], [2.416, 3.574, 21.646], [2.455, 5.32, 23.606], [9.082, 1.835, 22.138], [0.014, 1.835, 23.669], [0.012, 5.335, 23.664], [6.412, 10.584, 23.234], [4.808, 8.817, 18.117], [5.783, 10.372, 14.051], [-0.307, 3.585, 21.848], [1.166, 10.58, 23.244], [5.266, 8.83, 23.658], [-0.306, 10.582, 21.86], [7.496, 3.507, 19.596], [7.455, 7.16, 19.483], [5.26, 5.333, 23.656], [1.017, 2.686, 19.032], [7.702, 5.341, 23.597], [-0.47, 5.503, 18.221], [1.261, 2.439, 15.101], [6.268, 8.888, 19.683], [0.562, 10.711, 18.736], [1.164, 7.077, 23.237], [9.147, 10.573, 15.739], [3.657, 8.853, 19.928], [3.824, 1.834, 22.136], [7.989, 9.047, 15.252], [5.262, 1.84, 23.659], [8.724, 10.553, 17.845], [8.803, 8.857, 19.968], [3.833, 8.828, 22.134], [-0.542, 1.868, 18.311], [4.94, 10.584, 21.85], [5.804, 7.694, 13.777], [1.165, 3.581, 23.235], [4.947, 7.079, 21.836], [4.667, 1.81, 16.206], [7.374, 1.278, 15.655], [4.07, 3.747, 18.125], [2.213, 9.603, 15.972], [4.638, 9.029, 13.782], [7.713, 2.257, 13.893], [5.689, 0.376, 15.893], [3.538, 7.028, 17.922], [6.344, 5.173, 19.258], [3.941, 3.456, 16.17], [9.77, 5.083, 12.092], [2.914, 9.86, 17.724], [9.849, 5.298, 14.557], [1.109, 8.708, 19.927], [3.963, 3.127, 11.641], [4.829, 5.595, 18.08], [2.609, 8.431, 14.442], [4.37, 9.306, 11.892], [2.15, 3.432, 16.511], [8.573, 6.543, 14.338], [0.864, 6.348, 14.197], [4.471, 9.315, 15.891], [9.322, 1.127, 14.103], [-0.155, 1.788, 16.348], [0.364, 9.4, 16.353], [7.634, 7.993, 13.857]]}, "run_times": ["melt and quench of 2 cells with the learned potential PET-MAD, 64 runs (169 atoms): 2,472 to 5,498 s each on 4 vCPUs (AMD EPYC, Intel Xeon).", "r²SCAN relaxation, 127 runs (169 atoms): 113 to 826 s each on 16 vCPUs (AMD EPYC, Intel Xeon).", "HSE06 single point, 4 runs (169 atoms): 507 to 950 s each on 16 vCPUs (AMD EPYC, Intel Xeon)."]}